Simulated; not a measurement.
{"formula": "Ta2Pd6Pt", "space_group": "C2/m", "property": "relaxed structure and formation energy", "method": {"name": "r²SCAN", "program": "dft", "known_error": "On alloys and other crystals with few anions or none in our tests, it missed measured formation enthalpies by 0.05 eV per atom and volumes by 1.5% on average. Its competing phases and elements may have used any of our builds. Put on one zero, their energies agreed within 0.13 meV per atom in nine of ten, but about one magnetic run in fifty ended in another state."}, "notes": ["A learned potential took the relaxation's first steps, and DFT finished it. No distortion of lower symmetry was looked for, except any that an order of spins or orbitals brings, so the crystal may be unstable against one.", "The values with spin–orbit coupling rest on a further run, with no atom moved. All the others leave it out.", "The hull is built from a list of measured and predicted phases of these elements, in the same method. Most of those were relaxed by a learned potential and then loosely by DFT, which in a few left the potential's cell as it was.", "In our tests the cohesive energies of 22 transition metals missed by 0.4 eV per atom on average, and a compound carries its elements' errors in proportion.", "The states at the Fermi level are averaged over about 0.1 eV.", "A label such as Pd1 counts that element's sites, in the structure's order.", "The formation energy is relative to bcc Ta, fcc Pd (ferromagnetic in r²SCAN, unlike the real metal; the moments lower that metal by about 10 meV per Pd atom) and fcc Pt.", "Our list of phases has no other structure of this formula, so none was compared."], "values": {"formation_energy_eV_per_atom": -0.449, "energy_above_hull_meV_per_atom": 64, "cohesive_energy_eV_per_atom": 5.58, "band_gap_eV": 0.0, "states_at_fermi_level_per_eV_per_atom": 0.48, "unenhanced_sommerfeld_coefficient_mJ_per_K2_per_mol_of_atoms": 1.14, "density_g_per_cm3": 14.36, "volume_Å3_per_atom": 15.36, "magnetic_order": "none", "formation_energy_with_spin_orbit_eV_per_atom": -0.446, "band_gap_with_spin_orbit_eV": 0.0, "states_at_fermi_level_with_spin_orbit_per_eV_per_atom": 0.49, "dimensions_of_bonding": 3, "is_polar": false, "nearest_neighbours_Å": {"Pd–Pd": 2.67, "Ta–Pd": 2.7, "Ta–Pt": 2.73}, "neighbours": {"Ta": "9 Pd at 2.70 to 2.82 Å, 2 Pt at 2.73 Å and 1 Ta at 3.02 Å [cuboctahedron]", "Pd1": "7 Pd at 2.67 to 2.90 Å, 4 Ta (2 at 2.77 and 2 at 2.82 Å) and 1 Pt at 2.79 Å [cuboctahedron]", "Pd2": "3 Ta (2 at 2.70 and 1 at 2.81 Å), 8 Pd at 2.74 to 2.89 Å and 1 Pt at 2.81 Å [cuboctahedron]", "Pd3": "2 Ta at 2.70 and 2.81 Å, 2 Pt at 2.76 Å and 8 Pd at 2.79 to 2.90 Å [cuboctahedron]", "Pt": "4 Ta at 2.73 Å and 8 Pd (4 at 2.76, 2 at 2.79 and 2 at 2.81 Å) [cuboctahedron]"}, "shortest_distances_of_other_pairs_Å": {"Pt–Pt": 3.87}, "lowest_mixture_of_other_formulas": [{"formula": "TaPd2Pt", "space_group": "I-4m2", "share_of_atoms": 0.444, "formation_energy_eV_per_atom": -0.613, "structure_is_by_analogy": true}, {"formula": "TaPd5", "space_group": "Cmmm", "share_of_atoms": 0.333, "formation_energy_eV_per_atom": -0.4, "structure_is_from": "Alexandria"}, {"formula": "TaPd3", "space_group": "I4/mmm", "share_of_atoms": 0.222, "formation_energy_eV_per_atom": -0.481, "structure_is_from": "the Materials Project"}], "energy_above_that_mixture_meV_per_atom": 64}, "structure": {"cell": {"a": 11.931, "b": 3.869, "c": 6.319, "beta": 108.59}, "sites": [["Ta", "4i", 0.4399, 0, 0.6774], ["Pd", "4i", 0.104, 0, 0.663], ["Pd", "4i", 0.2205, 0, 0.3375], ["Pd", "4i", 0.3353, 0, 0.9988], ["Pt", "2a", 0, 0, 0]], "relaxed_in": "r²SCAN", "before_relaxation": {"source": "a calculated one from the Alexandria database", "space_group": "C2/m", "cell": {"a": 12.05, "b": 3.906, "c": 6.366, "beta": 108.7}, "sites": [["Ta", "4i", 0.4399, 0, 0.6772], ["Pd", "4i", 0.1038, 0, 0.6628], ["Pd", "4i", 0.2204, 0, 0.3374], ["Pd", "4i", 0.3355, 0, 0.9985], ["Pt", "2a", 0, 0, 0]]}}, "notes_on_the_results": {"notes": ["No lower state came from starting with parallel or opposed spins."]}, "run_times": {"relaxation_and_ground_state": ["The learned potential PET-MAD, first guess at the structure, which DFT may not use (9 atoms): 17 s on 4 vCPUs (AMD EPYC).", "r²SCAN single point, 8 runs (9 atoms): from 16 s (225 k-points, light settings) to 66 s (225 k-points, spin-polarised, light settings) on 4 vCPUs (Intel Xeon), summing to 3.9 min.", "r²SCAN single point, 5 runs: from 12 s (9 atoms, 720 k-points) to 58 s (18 atoms, 144 k-points, spin-polarised, light settings) on 16 vCPUs (Intel Xeon), summing to 2.4 min.", "r²SCAN relaxation (9 atoms, 288 k-points, 5 steps): 11 s on 16 vCPUs (Intel Xeon).", "r²SCAN single point with band energies (9 atoms, 360 k-points, bands at 463 k-points): 22 s on 16 vCPUs (Intel Xeon).", "r²SCAN single point with density of states (9 atoms, 196 k-points, 1,568-point k-mesh for the density of states): 23 s on 16 vCPUs (Intel Xeon).", "r²SCAN+SOC single point with density of states (9 atoms, 196 k-points, 1,568-point k-mesh for the density of states): 40 s on 16 vCPUs (AMD EPYC).", "Together these used 81 vCPU-minutes."]}}